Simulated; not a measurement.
{"formula": "Zr4Cu2In5", "space_group": "P2/m", "property": "optical response and colour of a metal", "method": {"name": "r²SCAN", "program": "dft", "known_error": "In our tests on 21 metals, its reflectance near 633 nm missed the measured one by 4 percentage points in the median, but by 19 to 28 in copper, TiN and AuAl₂, and in an earlier test by 38 in VN."}, "notes": ["The spectrum is that of independent particles, without local fields or spin–orbit coupling. The free electrons' damping isn't calculated, but taken as 0.1 eV. The transitions between bands are smeared by 0.1 eV, and their lifetimes, which would smooth peaks and dips, are left out.", "A reflectance is a flat surface's at normal incidence, and the colour is that of its mirror reflection in daylight. They and ε are means over polarisations. The film is free-standing and has that mean ε, and the sunlight is AM1.5G. The sphere is far smaller than the wavelength, and a value for a range is a mean over photon energy.", "The lowest plasmon is taken as the first energy at which ε₁ rises through zero with an ε₂ under 2, or under 5 if that zero is sharp. The strongest peak of energy loss can lie far higher. Over 8 eV ε₁ often grazes zero, so the plasmon can be many eV wide, and another zero could have counted. Its energy hasn't been tested against measurement."], "values": {"unscreened_plasma_energy_of_free_electrons_eV": 2.93, "least_unscreened_plasma_energy_over_polarisations_eV": 1.9, "polarisation_of_plasmon_and_onset": "in the direction in which the crystal conducts best", "lowest_plasmon_eV": 14.05, "interband_onset_eV": null, "reflectance_percent": {"450 nm": 50, "550 nm": 54, "633 nm": 55, "650 nm": 56}, "permittivity_at_633_nm": {"ε1": 2.5, "ε2": 24}, "interband_ε2": {"0.5 eV": 55, "0.75 eV": 32, "1 eV": 25, "1.25 eV": 24, "1.5 eV": 25, "2 eV": 23, "3 eV": 15, "5 eV": 12}, "colour_CIELAB": {"L*": 78, "a*": 0, "b*": 4, "C*": 4}, "sunlight_absorbed_by_an_opaque_piece_percent": 45, "daylight_through_a_10_nm_film_percent": 21, "width_of_hyperbolic_range_eV": 0.0, "absorption_of_a_small_sphere_in_water_um2_per_um3": {"400 to 700 nm": 13, "700 to 1350 nm": 4.6}, "mean_interband_ε2_from_800_to_2500_nm": 29}, "structure": {"cell": {"a": 7.483, "b": 3.214, "c": 9.38, "beta": 94.53}, "sites": [["Zr", "2m", 0.2686, 0, 0.5573], ["Zr", "2m", 0.3252, 0, 0.1377], ["Cu", "2n", 0.4349, 0.5, 0.3699], ["In", "1b", 0, 0.5, 0], ["In", "2n", 0.0506, 0.5, 0.3201], ["In", "2n", 0.3271, 0.5, 0.8461]], "relaxed_in": "r²SCAN", "starting_structure": "a calculated one from the Alexandria database"}, "ground_state": {"method": "r²SCAN", "program": "dft", "energy_above_hull_meV_per_atom": 35, "magnetic_order": "none"}, "notes_on_the_results": {"notes": ["The free electrons' plasma energy is 2.93 eV (4.1 along b, 2.4 at 9° from a and 1.9 nearly perpendicular to the ab plane). The plasmon is given for light polarised in the direction in which the crystal conducts best. That polarisation's ε₁ first rises through zero at 1.10 eV, but with an ε₂ of 25 that is too damped to count as a plasmon. The lowest zero that is sharp, or has little loss, is the plasmon at 14.05 eV.", "For light polarised in the direction in which the crystal conducts best, the ε₂ of the transitions between bands is already over 1 at 0.3 eV, the lowest energy that is looked at, so no onset is given. A clear window, in which it stays under 1 just above the plasmon, is looked for only where the plasmon lies under 5 eV.", "At 633 nm, by axis, ε is −2.5 + 23i along b, 2.9 + 25i at 21° from c and 7.2 + 24i at 16° from a. Depending on the polarisation, the reflectance runs from 53 to 58%, a contrast of 5 points.", "The absorption of a small sphere of it in water has no strong, clear peak between 0.5 and 5 eV, but rises to 43 μm² per μm³ by 5 eV. The sphere's plasmon needs ε₁ near −3.5 and a small ε₂.", "From 1.76 eV to 3.74 eV, ε₁ is negative for one polarisation and positive for another, and that is the widest of several such stretches. But to count as hyperbolic it has to be larger in size than ε₂ in both, and no such range is 0.05 eV wide. Within that stretch it comes nearest at 3.33 eV, where ε is −1.9 + 14i at 43° from c and 2.6 + 18i along b."]}, "run_times": {"this_property": ["r²SCAN single point with independent-particle optics (11 atoms, 280 k-points, 140-point k-mesh for the optics, 162 bands, k·p interpolation between the k-points): 48 s on 16 vCPUs (AMD EPYC)."]}}